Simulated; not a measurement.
{"title": "Solution and diffusion of Cl in amorphous W₂N", "host": "amorphous W₂N", "guest": "Cl", "method": "Plane-wave PAW DFT in VASP 6.6.1, as means over periodic cells of 100 to 120 atoms that learned potentials quenched. The learned potential PET-MAD-S 1.6 mapped the guest's sites and hops. r²SCAN chose among them, and relaxed the lowest site and the highest saddle. PBEsol and RPBE are single points on those structures, scaled to their own volumes of the host, and may themselves prefer others. The searches, relaxations and vibrations used 400 eV, the k-point (¼, ¼, ¼), Gaussian smearing of 0.15 eV and, for most elements, cheaper PAW files. The final single points used 500 eV, a shifted 2×2×2 mesh and smearing of 0.1 eV, extrapolated to none, with the files N_GW_new, Cl_h, W_sv. Atoms were moved without spin. r²SCAN's final run was repeated from starting moments for the glass alone, and for another structure if that or a rough test of its own gained over 0.01 eV. The lower counts, and the other methods have no spin. r²SCAN favours moments, so a few μB in a cell needn't mean that the real glass is magnetic. The potential's own forces on the glass alone were subtracted from it, and we added weak springs against the glass's rearrangements, which it puts too low. Sites and tops were ranked by DFT's single points, less the potential's estimate of their further relaxation, and it also chose the steps of DFT's relaxations. The highest saddle was converged on DFT's forces, has a negative curvature along its mode, and was relaxed to both sides. The energies of the other sites and tops are r²SCAN's single points at structures that the potential relaxed, and so are too high, and can lie over the converged saddle. The chain's neighbours and jumps are all the potential's, and its sample of places is spread evenly over the potential's ranking.", "lab_check": "This sort of case hasn't been checked against measurements. For H in metallic glasses, the same calculation mostly gave barriers that were too high, by 30 to 80%, and too low a D.", "known_errors": "Six cells with H, O or F were repeated in r²SCAN in four ways: on a 3×3×3 mesh, at 600 eV with more exact PAW files, relaxed on the final settings, and in a second program (our DFT code). The activation energy of diffusion moved by at most 0.08 eV or 6%, and the solution energy by at most 0.03 eV or 14% for H, and 0.11 eV or 3% for O and F. The search can err by more. A harder map, from another seed, changed neither energy in three cells with H. In six with O or F it left the solution energy alone, and changed the activation energy by −7 to +3%, or once by −13% through a fall of the glass's own. In three with Cl it moved the solution energy by −0.9 to +0.2 eV (up to 70%), and the activation energy by −8 to +39%. Relaxing four more sites in DFT gave a lower total energy in 2 of 12 cells with O or F, by 8 and 24% of the activation energy, perhaps through falls of the glass's own. No other guest had these tests. They came before a further search, with the guest in each host atom's place, which a cell names if it had it. Between the cells of one glass, the activation energy of diffusion has a standard deviation of about 15%. The solution energy's is 0.06 eV for H in alloys and 0.2 eV in nitrides and carbides (of a typical 0.4 eV), 0.2 to 0.3 eV for N, O and F (about 10%), 0.3 to 0.4 eV for B, C and Cl (35 to 50%), and 0.2, 0.45 and 0.7 eV for He, S and Ar (about 20%). Br's is 0.7 eV, as large as its typical value. A smaller difference between two hosts may be chance.", "the_host": {"cells": "3 periodic cells with no surface, chosen from four or five for a low energy and no strong Bragg peak, though so small a cell can be partly ordered or demixed. Learned potentials quenched them from the melt (PET-MAD-S 1.6 at about 300 K/ps), with springs to keep hot anions from pairing. The learned PET-MAD-S 1.6 annealed each briefly and kept whichever of 520 or more local disturbances, swaps of unlike atoms among them, lowered it, and r²SCAN relaxed it to about zero stress, in our DFT code, which also gave its density and modulus. Such a glass can still settle further, and a deposited film can be more porous, less pure or crystalline.", "atoms_in_a_cell": {"N": 36, "W": 72}, "density_g_cm3": 16.05, "rough_bulk_modulus_GPa": 280.0}, "definitions": "The guest is one added, neutral atom in a cell of fixed size. No atom is taken out, so a slow reaction with the film could end lower. Its solution energy is that of the lowest site found, over the glass and one atom's share of Cl₂ gas, in the same method. The activation energy of permeation is that of the highest saddle on the lowest chain of hops found that repeats without end, in whichever direction is easiest, from the same zero, and can be negative. That of diffusion is the difference of the two. Both are for a dilute guest that has found the lowest site, with no pores, surfaces or other guests, and none of the three includes vibrations. A chain restores the glass once in each period, so any easier way that leaves it changed, as by trading places with its atoms, is missed. Sites at which the potential shows that the glass has had a fall of its own aren't used. Where DFT still finds that the glass's moves at the site or the saddle lower it without the guest, that energy counts from the lower glass. The guest's own damage can hide such a fall, and none is taken out of the total energies of the chain and the other places. Vibrations are the guest's own, harmonic, with the host held, and at the saddle the two highest count. All three can be real there, since the unstable mode also moves the host. A zero-point term is to be added to its energy. D can be off by several orders of magnitude, and by most when cold. It's the chain's mean squared jump times the quantum harmonic rate from the lowest site over the highest saddle, with no tunnelling, no other sites filled and no other saddles. Its mean over the cells is geometric. A partial volume comes from the rise in pressure and the host's rough bulk modulus, and so does the estimated change at a relaxed volume, which isn't included in any value. Neighbours are at most 15% farther than the nearest atom, or 28% once each distance is divided by the sum of the two covalent radii. atoms_near gives the x, y and z from the guest, in Å, of the atoms within 3.4 Å. Charges are Bader's.", "means_over_the_cells": {"activation_energy_of_permeation_eV": {"r²SCAN": 4.01, "PBEsol": 3.71}, "activation_energy_of_diffusion_eV": {"r²SCAN": 4.01, "PBEsol": 3.73}, "zero-point_terms_eV": {"r²SCAN": {"solution_energy": 0.04, "activation_energy_of_permeation": 0.03, "activation_energy_of_diffusion": 0.0}}, "log10_of_D_in_m²_per_s": {"25 °C": {"r²SCAN": -74.9, "PBEsol": -70.2, "spread": 6.4}, "100 °C": {"r²SCAN": -61.3, "PBEsol": -57.5, "spread": 5.1}, "400 °C": {"r²SCAN": -37.1, "PBEsol": -35.0, "spread": 2.8}}, "log10_of_the_ideal_gas's_pressure_in_bar_that_half_fills_the_lowest_site": {"25 °C": {"r²SCAN": 12.7, "PBEsol": 9.3, "spread": 20.0}, "100 °C": {"r²SCAN": 12.1, "PBEsol": 9.4, "spread": 16.0}, "400 °C": {"r²SCAN": 10.8, "PBEsol": 9.3, "spread": 8.9}}}, "methods_agree_on_the_sign_of": {"solution_energy": false, "activation_energy_of_permeation": true}, "methods'_spread_as_a_%_of_the_activation_energy_of_diffusion": 9, "by_cell": {"cell 1": {"search": "On the potential, 220 starts, 100 shakes of the lower sites and 654 rough paths gave sites at 105 places over 1 Å apart, and 46 saddles. No saddles were found to join 23 of the paths that were refined, which count by their highest points. Of its 206 minima, 3 weren't used, as the glass there had made a move that, on the potential, also lowers it without the guest. In its further search for the lowest site, 1077 starts had the guest in a host atom's place, and that atom in a hole beside it.", "solution_energy_eV": {"PBEsol": -0.36}, "activation_energy_of_permeation_eV": {"r²SCAN": 3.9, "PBEsol": 3.48}, "activation_energy_of_diffusion_eV": {"r²SCAN": 4.38, "PBEsol": 3.85}, "r²SCAN": {"lowest_site": {"neighbours_Å": "W 2.54, W 2.56, W 2.63, N 2.79, N 2.82, W 3.00, W 3.13, W 3.17", "charge_e": -0.66, "cell's_moment_μB": {"with_the_guest": 0.0, "glass_alone": 0.0}, "wavenumbers_per_cm": "190, 200, 273", "partial_volume_Å³": 14.6, "estimated_change_at_a_relaxed_volume_eV": -0.33, "host's_largest_move_Å": "N 2.91", "without_the_guest": "the glass relaxes to another state, at +0.30 eV on the searches' settings, and with only some of those moves to one at -0.09", "atoms_near": "W 2.09 1.27 0.69; W -1.36 -2.14 -0.37; W -1.93 -0.12 1.78; N -0.74 2.69 -0.06; N 2.04 -0.23 1.94; N 0.14 -2.49 -1.62; N 1.95 1.92 -1.20; W 1.85 -2.30 -0.50; N -1.48 -2.17 1.60; N 0.23 1.12 -2.85; N -0.44 0.25 3.06; W -0.27 2.33 2.07; N 3.07 -0.59 -0.38; W -2.48 1.95 0.32; W 0.12 -0.93 -3.13"}, "highest_saddle": {"neighbours_Å": "W 2.38, W 2.39, W 2.46, N 2.54, N 2.58, N 2.63, W 2.84, W 2.89, W 2.97", "charge_e": -0.68, "cell's_moment_μB": {"with_the_guest": 0.0, "glass_alone": 0.0}, "wavenumbers_per_cm": "128, 330, 405", "partial_volume_Å³": 16.7, "estimated_change_at_a_relaxed_volume_eV": -0.34, "host's_largest_move_Å": "N 1.79", "without_the_guest": "the glass relaxes to another state, at +1.68 eV on the searches' settings", "atoms_near": "W -0.79 1.42 -1.73; W -1.04 -1.37 -1.65; W -0.32 0.70 2.34; N 1.44 1.25 1.69; N 0.44 -0.05 -2.54; N -1.24 -1.18 2.00; N -0.07 -2.70 -0.60; W -2.65 -0.13 1.02; W 2.28 0.44 -1.73; W 0.80 2.84 0.30; N 2.20 -2.02 0.52; N 1.03 2.47 -1.71; W 3.13 1.03 0.64; W 0.43 -1.87 2.76"}, "total_energies_over_the_lowest_site's_on_the_searches'_settings_eV": {"an_even_sample_of_the_places": [["2 N, 5 W", 1.61], ["4 N, 4 W", 2.8], ["1 N, 6 W", 3.85], ["2 N, 4 W", 3.46], ["5 W", 3.97], ["1 N, 5 W", 4.59], ["1 N, 6 W", 5.64], ["4 W", 5.72], ["1 N, 5 W", 6.7], ["1 N, 6 W", 7.75]], "one_period_of_the_chain": [{"from": "2 N, 6 W", "site_eV": 4.26, "jump_Å": 3.0, "through": "4 N, 5 W", "converged_saddle_eV": 4.57}, {"from": "4 N, 6 W", "site_eV": 4.31, "jump_Å": 0.6, "saddle": "none on the potential"}, {"from": "4 N, 4 W", "site_eV": 3.79, "jump_Å": 0.4, "through": "4 N, 4 W", "top_eV": 4.29}, {"from": "4 N, 5 W", "site_eV": 3.0, "jump_Å": 0.4, "through": "4 N, 7 W", "top_eV": 2.93}, {"from": "2 N, 7 W", "site_eV": 2.95, "jump_Å": 0.0, "through": "2 N, 7 W", "top_eV": 3.12}, {"from": "2 N, 6 W", "site_eV": 2.6, "jump_Å": 0.6, "through": "4 N, 6 W", "top_eV": 2.52}, {"from": "5 N, 6 W", "site_eV": 1.18, "jump_Å": 0.2, "through": "5 N, 5 W", "top_eV": 3.81}, {"from": "5 N, 5 W", "site_eV": 3.36, "jump_Å": 0.2, "through": "5 N, 5 W", "top_eV": 3.24}, {"from": "5 N, 6 W", "site_eV": 2.02, "jump_Å": 1.5, "through": "3 N, 6 W", "top_eV": 3.07}, {"from": "2 N, 5 W", "site_eV": 2.91, "jump_Å": 2.4, "through": "2 N, 5 W", "top_eV": 4.96}, {"from": "1 N, 4 W", "site_eV": 4.02, "jump_Å": 0.1, "through": "1 N, 4 W", "top_eV": 4.84}, {"from": "1 N, 5 W", "site_eV": 3.53, "jump_Å": 0.3, "through": "1 N, 5 W", "top_eV": 3.9}, {"from": "1 N, 4 W", "site_eV": 3.95, "jump_Å": 0.3, "through": "4 W", "top_eV": 3.93}, {"from": "4 W", "site_eV": 3.53, "jump_Å": 1.7, "through": "1 N, 3 W", "top_eV": 3.71}, {"from": "1 N, 4 W", "site_eV": 2.57, "jump_Å": 0.9, "through": "1 N, 4 W", "top_eV": 2.62}, {"from": "4 W", "site_eV": 1.83, "jump_Å": 0.1, "through": "4 W", "top_eV": 2.54}, {"from": "4 W", "site_eV": 2.25, "jump_Å": 3.6, "through": "3 W", "rough_path's_top_eV": 4.49}, {"from": "5 N, 6 W", "site_eV": 1.08, "jump_Å": 0.0, "through": "5 N, 6 W", "top_eV": 1.69}, {"from": "5 N, 6 W", "site_eV": 1.03, "jump_Å": 1.9, "through": "2 N, 4 W", "rough_path's_top_eV": 2.28}, {"from": "3 W", "site_eV": 1.01, "jump_Å": 0.1, "through": "3 W", "top_eV": 1.43}, {"from": "3 W", "site_eV": 0.65, "jump_Å": 3.2, "through": "1 N, 3 W", "rough_path's_top_eV": 4.69}, {"from": "1 N, 4 W", "site_eV": 1.95, "jump_Å": 1.6, "through": "1 N, 2 W", "top_eV": 2.63}, {"from": "2 N, 5 W", "site_eV": 1.61, "jump_Å": 1.7, "through": "5 N, 4 W", "top_eV": 3.7}, {"from": "4 N, 4 W", "site_eV": 3.49, "jump_Å": 2.4, "through": "4 N, 5 W", "top_eV": 4.48}, {"from": "2 N, 3 W", "site_eV": 3.29, "jump_Å": 1.2, "through": "2 N, 4 W", "top_eV": 3.36}, {"from": "4 W", "site_eV": 2.82, "jump_Å": 3.0, "through": "2 N, 4 W", "converged_saddle_eV": 3.72}, {"from": "2 N, 6 W", "site_eV": 3.07, "jump_Å": 0.4, "through": "2 N, 6 W", "top_eV": 3.0}, {"from": "3 N, 6 W", "site_eV": 2.88, "jump_Å": 0.4, "through": "3 N, 6 W", "top_eV": 4.42}]}}}, "cell 2": {"search": "On the potential, 220 starts, 100 shakes of the lower sites and 748 rough paths gave sites at 104 places over 1 Å apart, and 55 saddles. No saddles were found to join 29 of the paths that were refined, which count by their highest points. In its further search for the lowest site, 1119 starts had the guest in a host atom's place, and that atom in a hole beside it.", "no_activation_energy": "DFT converged no saddle at the highest top of the lowest chain. r²SCAN's single point at the potential's structure for that top lies 5.8 eV over the lowest site, in total energy on the searches' settings.", "r²SCAN": {"lowest_site": {"neighbours_Å": "W 2.33, W 2.43, W 2.54, W 2.54, W 2.55", "charge_e": -0.74, "cell's_moment_μB": {"with_the_guest": 0.0, "glass_alone": 0.0}, "wavenumbers_per_cm": "256, 340, 402", "partial_volume_Å³": 11.8, "estimated_change_at_a_relaxed_volume_eV": -0.2, "host's_largest_move_Å": "N 3.61", "without_the_guest": "the glass relaxes to another state, at -0.15 eV on the searches' settings", "atoms_near": "W 1.93 -0.63 -1.14; W 0.04 -2.41 0.35; W -1.29 2.17 0.17; W 1.08 1.45 1.79; W -0.37 0.23 -2.51; N -2.43 0.72 1.11; N 0.65 2.69 0.06; N 2.70 0.40 0.69; N -1.99 1.32 -1.56; N 1.18 -0.49 2.60; N -1.30 -1.38 2.27; W -2.31 -1.37 -1.70"}, "total_energies_over_the_lowest_site's_on_the_searches'_settings_eV": {"an_even_sample_of_the_places": [["2 N, 4 W", 1.85], ["1 N, 5 W", 2.87], ["1 N, 5 W", 3.36], ["1 N, 5 W", 2.83], ["1 N, 5 W", 3.29], ["1 N, 6 W", 4.34], ["4 N, 4 W", 3.58], ["6 W", 4.46], ["5 W", 5.08], ["1 N, 4 W", 5.78]]}}}, "cell 3": {"search": "On the potential, 220 starts, 100 shakes of the lower sites and 686 rough paths gave sites at 115 places over 1 Å apart, and 66 saddles. No saddles were found to join 23 of the paths that were refined, which count by their highest points. In its further search for the lowest site, 1129 starts had the guest in a host atom's place, and that atom in a hole beside it.", "activation_energy_of_permeation_eV": {"PBEsol": 3.93}, "activation_energy_of_diffusion_eV": {"PBEsol": 3.62}, "r²SCAN": {"lowest_site": {"neighbours_Å": "W 2.37, W 2.46, W 2.60, W 2.69", "charge_e": -0.66, "cell's_moment_μB": {"with_the_guest": 0.0, "glass_alone": 0.0}, "wavenumbers_per_cm": "248, 290, 348", "partial_volume_Å³": 16.6, "estimated_change_at_a_relaxed_volume_eV": -0.33, "host's_largest_move_Å": "N 3.02", "without_the_guest": "the glass relaxes to another state, at +0.02 eV on the searches' settings", "atoms_near": "W 1.64 -0.75 -1.54; W -1.73 -1.70 -0.39; W -0.44 2.04 -1.55; W -0.59 -1.38 2.23; N 0.37 0.40 -2.68; N 1.97 1.51 1.44; N 1.40 -1.44 2.20; N -0.39 -2.90 0.61; N 0.16 2.99 0.14; N 2.95 -0.74 0.10; W -3.06 -0.01 1.15; W 2.17 2.60 -0.22; W -1.38 1.05 2.92"}, "highest_saddle": {"neighbours_Å": "W 2.40, W 2.47, W 2.49, N 2.57, W 2.57, N 2.62, N 2.66, W 2.71, W 2.95", "charge_e": -0.73, "cell's_moment_μB": {"with_the_guest": 0.0, "glass_alone": 0.0}, "wavenumbers_per_cm": "194, 297, 365", "partial_volume_Å³": 27.2, "estimated_change_at_a_relaxed_volume_eV": -0.81, "host's_largest_move_Å": "N 1.28", "without_the_guest": "the glass relaxes to another state, at -0.04 eV on the searches' settings", "atoms_near": "W -1.66 -0.83 -1.53; W 1.43 0.53 1.95; W 1.43 -2.02 0.31; N -2.37 -0.03 1.00; W 1.20 -0.66 -2.18; N 1.72 1.91 0.53; N 2.52 -0.52 -0.66; W -0.86 2.02 -1.59; N -1.52 2.33 0.25; N -0.32 0.54 -2.79; N -0.16 1.60 2.44; W -1.35 -1.21 2.33; N 2.31 -1.29 1.95"}, "total_energies_over_the_lowest_site's_on_the_searches'_settings_eV": {"an_even_sample_of_the_places": [["1 N, 5 W", 1.53], ["2 N, 4 W", 1.77], ["1 N, 7 W", 2.52], ["2 N, 5 W", 2.95], ["1 N, 4 W", 2.9], ["2 N, 4 W", 3.24], ["3 N, 5 W", 3.61], ["1 N, 5 W", 3.45], ["2 N, 6 W", 5.5], ["2 N, 3 W", 5.75]], "one_period_of_the_chain": [{"from": "1 N, 5 W", "site_eV": 3.3, "jump_Å": 3.7, "through": "4 N, 5 W", "converged_saddle_eV": 3.62}, {"from": "2 N, 3 W", "site_eV": 2.74, "jump_Å": 1.7, "through": "3 N, 5 W", "converged_saddle_eV": 2.76}, {"from": "3 N, 7 W", "site_eV": 3.26, "jump_Å": 1.5, "through": "3 N, 5 W", "rough_path's_top_eV": 3.61}, {"from": "1 N, 6 W", "site_eV": 1.14, "jump_Å": 1.1, "through": "3 N, 6 W", "rough_path's_top_eV": 2.29}, {"from": "1 N, 5 W", "site_eV": 1.53, "jump_Å": 0.2, "through": "2 N, 4 W", "rough_path's_top_eV": 2.17}, {"from": "1 N, 4 W", "site_eV": 2.13, "jump_Å": 2.1, "through": "1 N, 7 W", "top_eV": 2.67}, {"from": "2 N, 7 W", "site_eV": 2.46, "jump_Å": 0.2, "through": "2 N, 7 W", "top_eV": 2.97}, {"from": "2 N, 4 W", "site_eV": 1.77, "jump_Å": 0.5, "through": "1 N, 4 W", "top_eV": 2.35}, {"from": "1 N, 5 W", "site_eV": 2.38, "jump_Å": 1.2, "through": "1 N, 5 W", "top_eV": 3.11}, {"from": "1 N, 6 W", "site_eV": 1.99, "jump_Å": 0.0, "through": "1 N, 6 W", "top_eV": 1.91}, {"from": "1 N, 6 W", "site_eV": 1.89, "jump_Å": 0.6, "through": "1 N, 6 W", "top_eV": 2.79}, {"from": "1 N, 7 W", "site_eV": 2.18, "jump_Å": 0.7, "through": "1 N, 7 W", "top_eV": 3.3}, {"from": "1 N, 7 W", "site_eV": 3.45, "jump_Å": 1.3, "through": "1 N, 8 W", "rough_path's_top_eV": 3.5}, {"from": "5 W", "site_eV": 2.09, "jump_Å": 0.1, "through": "5 W", "top_eV": 2.44}, {"from": "5 W", "site_eV": 2.16, "jump_Å": 0.4, "through": "5 W", "top_eV": 2.58}, {"from": "5 W", "site_eV": 2.41, "jump_Å": 0.2, "through": "5 W", "top_eV": 2.19}, {"from": "5 W", "site_eV": 2.17, "jump_Å": 0.3, "through": "5 W", "top_eV": 2.35}, {"from": "5 W", "site_eV": 2.28, "jump_Å": 3.0, "through": "3 W", "rough_path's_top_eV": 2.9}, {"from": "3 N, 6 W", "site_eV": 1.11, "jump_Å": 2.2, "through": "4 W", "converged_saddle_eV": 3.0}, {"from": "1 N, 5 W", "site_eV": 3.36, "jump_Å": 0.0, "through": "1 N, 5 W", "top_eV": 3.41}, {"from": "1 N, 5 W", "site_eV": 2.91, "jump_Å": 0.3, "through": "1 N, 5 W", "top_eV": 3.25}]}}}}, "doubts": ["Some of these results are doubtful; see the notes after them."], "notes_on_the_results": {"doubts": ["In cell 1, some or all of the glass's moves at the lowest site lead, without the guest, to a state 0.16 eV lower in r²SCAN. That energy counts from the lower glass, and the values that rest on it are unsure by as much.", "In cell 1, the guest at another site set off a fall of the glass's own, of 0.40 eV in r²SCAN on the searches' settings, so this cell isn't fully settled. Counted from that lower glass, the site was less deep. That glass's own saddles weren't calculated, so the activation energies are unsure by about as much as the fall.", "In cell 1, at the lowest site one of the host's N atoms has moved 2.9 Å, to another place. The search can miss lower sites of that sort, and the way to this one wasn't calculated.", "In cell 2, some or all of the glass's moves at the lowest site lead, without the guest, to a state 0.12 eV lower in r²SCAN. That energy counts from the lower glass, and the values that rest on it are unsure by as much.", "In cell 2, the guest at another site set off a fall of the glass's own, of 0.73 eV in r²SCAN on the searches' settings, so this cell isn't fully settled. Counted from that lower glass, the site was less deep.", "In cell 2, at the lowest site one of the host's N atoms has moved 3.6 Å, to another place. The search can miss lower sites of that sort, and the way to this one wasn't calculated.", "In cell 3, some or all of the glass's moves at the highest saddle lead, without the guest, to a state 0.03 eV lower in r²SCAN. That energy counts from the lower glass, and the values that rest on it are unsure by as much.", "In cell 3, at the lowest site one of the host's N atoms has moved 3.0 Å, to another place. The search can miss lower sites of that sort, and the way to this one wasn't calculated.", "The mean activation energies are over only 2 of the 3 cells."]}, "run_times": ["r²SCAN relaxation of the glass alone, in VASP, 3 runs (108 atoms): 594 to 3,598 s each on 16 vCPUs (Intel Xeon).", "a map of the guest's sites and hops on the learned potential PET-MAD-S 1.6, 3 runs (109 atoms): 3,745 to 6,331 s each on 32 vCPUs (AMD EPYC).", "r²SCAN single points, relaxations and vibrations at the guest's sites, in VASP, 13 runs (109 atoms): 607 to 3,579 s each on 32 vCPUs (AMD EPYC, Intel Xeon).", "final r²SCAN single point without spin, in VASP, 17 runs (108 to 109 atoms): 782 to 2,173 s each on 32 vCPUs (AMD EPYC, Intel Xeon).", "final r²SCAN single point with spin, in VASP, 3 runs (108 atoms): 2,377 to 2,648 s each on 32 vCPUs (AMD EPYC, Intel Xeon).", "r²SCAN single points with and without spin, in VASP, 14 runs (108 to 109 atoms): 521 to 741 s each on 16 vCPUs (AMD EPYC, Intel Xeon).", "final PBEsol single point without spin, in VASP, 17 runs (108 to 109 atoms): 380 to 767 s each on 32 vCPUs (AMD EPYC, Intel Xeon).", "final RPBE single point without spin, in VASP, 17 runs (108 to 109 atoms): 446 to 977 s each on 32 vCPUs (AMD EPYC, Intel Xeon).", "r²SCAN relaxation of the glass with its guest taken out, in VASP, 42 runs (108 atoms): 427 to 2,046 s each on 16 vCPUs (AMD EPYC, Intel Xeon).", "r²SCAN single points, saddles and vibrations along the guest's chains of hops, in VASP, 3 runs (109 atoms): 13,589 to 39,757 s each on 32 vCPUs (AMD EPYC, Intel Xeon).", "the guest in the host's atoms' places, on the learned potential PET-MAD-S 1.6, 3 runs (109 atoms): 1,693 to 2,513 s each on 32 vCPUs (AMD EPYC).", "r²SCAN single points of the guest's gas or crystal, in VASP (2 atoms): 239 s on 16 vCPUs (AMD EPYC).", "PBEsol single points of the guest's gas or crystal, in VASP (2 atoms): 205 s on 16 vCPUs (AMD EPYC).", "RPBE single points of the guest's gas or crystal, in VASP (2 atoms): 205 s on 16 vCPUs (AMD EPYC)."]}